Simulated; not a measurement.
{"formula": "Sc2Pt3Cu4", "space_group": "C2/m", "property": "relaxed structure and formation energy", "method": {"name": "r²SCAN", "program": "our DFT code", "known_error": "On alloys and other crystals with few anions or none in our tests, it missed measured formation enthalpies by 0.05 eV per atom and volumes by 1.5% on average. Its competing phases and elements may have used any of our builds. Put on one zero, their energies agreed within 0.13 meV per atom in nine of ten, but about one magnetic run in fifty ended in another state."}, "notes": ["A learned potential took the relaxation's first steps, and DFT finished it. No distortion of lower symmetry was looked for, except any that an order of spins or orbitals brings, so the crystal may be unstable against one.", "The values with spin–orbit coupling rest on a further run, with no atom moved. All the others leave it out. In our tests on six compounds, our DFT code and VASP differed by 0.01 eV per atom on average in the coupling's effect on the formation energy.", "The hull is built from a list of measured and predicted phases of these elements, in the same method. Most of those were relaxed by a learned potential and then loosely by DFT, which in a few left the potential's cell as it was.", "In our tests the cohesive energies of 22 transition metals missed by 0.4 eV per atom on average, and a compound carries its elements' errors in proportion.", "The states at the Fermi level are averaged over about 0.1 eV.", "A label such as Pt1 counts that element's sites, in the structure's order.", "The formation energy is relative to hcp Sc (ferromagnetic in r²SCAN, unlike the real metal; the moments lower that metal by about 40 meV per Sc atom), fcc Pt and fcc Cu.", "Our list of phases has no other structure of this formula, so none was compared."], "values": {"formation_energy_eV_per_atom": -0.622, "energy_above_hull_meV_per_atom": 95, "cohesive_energy_eV_per_atom": 5.14, "band_gap_eV": 0.0, "states_at_fermi_level_per_eV_per_atom": 0.43, "unenhanced_sommerfeld_coefficient_mJ_per_K2_per_mol_of_atoms": 1.01, "density_g_per_cm3": 11.78, "volume_Å3_per_atom": 14.56, "magnetic_order": "none", "formation_energy_with_spin_orbit_eV_per_atom": -0.604, "band_gap_with_spin_orbit_eV": 0.0, "states_at_fermi_level_with_spin_orbit_per_eV_per_atom": 0.43, "dimensions_of_bonding": 3, "is_polar": false, "nearest_neighbours_Å": {"Cu–Cu": 2.66, "Pt–Cu": 2.68, "Sc–Pt": 2.68}, "neighbours": {"Sc": "5 Pt (2 at 2.68, 2 at 2.73 and 1 at 2.79 Å) and 7 Cu at 2.72 to 2.79 Å [cuboctahedron]", "Pt1": "4 Sc at 2.73 Å and 8 Cu (4 at 2.74, 2 at 2.75 and 2 at 2.76 Å) [cuboctahedron]", "Pt2": "3 Sc (2 at 2.68 and 1 at 2.79 Å), 6 Cu at 2.68 to 2.82 Å and 3 Pt (1 at 2.70 and 2 at 2.88 Å) [cuboctahedron]", "Cu1": "6 Pt at 2.68 to 2.82 Å, 3 Cu (1 at 2.70 and 2 at 2.74 Å) and 3 Sc (1 at 2.74 and 2 at 2.76 Å) [cuboctahedron]", "Cu2": "4 Cu (2 at 2.66 and 2 at 2.74 Å), 4 Pt (1 at 2.70, 2 at 2.74 and 1 at 2.75 Å) and 4 Sc (1 at 2.72, 1 at 2.77 and 2 at 2.79 Å) [cuboctahedron]"}, "shortest_distances_of_other_pairs_Å": {"Sc–Sc": 3.85}, "lowest_mixture_of_other_formulas": [{"formula": "ScPt2Cu", "space_group": "P4/mmm", "share_of_atoms": 0.444, "formation_energy_eV_per_atom": -0.954, "structure_is_from": "OQMD"}, {"formula": "Cu", "share_of_atoms": 0.333}, {"formula": "ScPt", "space_group": "Cmcm", "share_of_atoms": 0.222, "formation_energy_eV_per_atom": -1.32, "structure_is_from": "OQMD"}], "energy_above_that_mixture_meV_per_atom": 95}, "structure": {"cell": {"a": 8.798, "b": 3.855, "c": 8.215, "beta": 109.85}, "sites": [["Sc", "4i", 0.3329, 0, 0.7741], ["Pt", "2a", 0, 0, 0], ["Pt", "4i", 0.3372, 0, 0.4358], ["Cu", "4i", 0.0025, 0, 0.6655], ["Cu", "4i", 0.3322, 0, 0.1051]], "relaxed_in": "r²SCAN", "before_relaxation": {"source": "a calculated one from the Alexandria database", "space_group": "C2/m", "cell": {"a": 8.881, "b": 3.906, "c": 8.289, "beta": 110.22}, "sites": [["Sc", "4i", 0.3332, 0, 0.7737], ["Pt", "2a", 0, 0, 0], ["Pt", "4i", 0.3367, 0, 0.4361], ["Cu", "4i", 0.0022, 0, 0.6652], ["Cu", "4i", 0.3321, 0, 0.1051]]}}, "notes_on_the_results": {"notes": ["The ScPt in the mixture lies 15 meV per atom below a measured form, which is in space group Pm-3m (COD 1523662).", "No lower state came from starting with parallel or opposed spins."]}, "run_times": {"relaxation_and_ground_state": ["The learned potential PET-MAD, first guess at the structure, which DFT may not use (9 atoms): 11 s on 4 vCPUs (Intel Xeon).", "Our DFT code, r²SCAN single point, 8 runs (9 atoms): from 18 s (72 k-points, spin-polarised) to 46 s (240 k-points, spin-polarised, light settings) on 4 vCPUs (Intel Xeon), summing to 4.2 min.", "Our DFT code, r²SCAN single point, 5 runs: from 10 s (18 atoms, 160 k-points, spin-polarised, light settings) to 19 s (18 atoms, 120 k-points, spin-polarised, light settings) on 16 vCPUs, summing to 74 s.", "Our DFT code, r²SCAN relaxation, 2 runs (9 atoms): 9 s (288 k-points, 6 steps) and 19 s (675 k-points, 4 steps) on 16 vCPUs (AMD EPYC).", "Our DFT code, r²SCAN single point with band energies (9 atoms, 320 k-points, bands at 482 k-points): 12 s on 16 vCPUs (AMD EPYC).", "Our DFT code, r²SCAN single point with density of states (9 atoms, 144 k-points, 1,152-point k-mesh for the density of states): 14 s on 16 vCPUs (Intel Xeon).", "Our DFT code, r²SCAN+SOC single point with density of states (9 atoms, 144 k-points, 1,152-point k-mesh for the density of states): 40 s on 16 vCPUs (AMD EPYC).", "Together these used 62 vCPU-minutes."]}}